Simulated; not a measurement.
{"formula": "CuVO3", "space_group": "R-3", "property": "large polarons", "method": {"name": "r²SCAN, by Fröhlich's model and Feynman's solution of it, from the band masses, the Born charges and the vibrations at Γ", "program": "dft", "known_error": "In our tests on six simple semiconductors and halides, the electrons' coupling lay within 20% of the value that follows from measurements in five (listed by Devreese, arXiv:cond-mat/0004497) and was half of it in CuCl (whose measured phonon we took from memory), and holes, edges of d or f bands and compounds of Pb, Bi or Po weren't tested."}, "notes": ["Masses are in electron masses, at the polar phonons' energy from each band edge, and α is the Fröhlich coupling. The model leaves out short-range forces, which can trap a carrier whatever its α.", "Here k is in the reciprocal vectors of the cell that is given.", "The remaining notes are on the crystal's structure and ground state.", "r²SCAN puts Cu's and Ag's filled d levels too high, so such a compound's gap is typically 0.8 to 1.5 eV too narrow, and can close."], "caution": "Some of these results are doubtful; see the notes after them.", "values": {"electron_frohlich_coupling": 0.66, "electron_polaron_binding_meV": 35, "electron_polaron_mass_m_e": 2.7, "hole_frohlich_coupling": null, "hole_polaron_binding_meV": null, "hole_polaron_mass_m_e": null, "mean_longitudinal_polar_phonon_meV": 53}, "structure": {"cell": {"a": 4.929, "c": 14.057}, "sites": [["Cu", "6c", 0, 0, 0.1415], ["V", "6c", 0, 0, 0.3552], ["O", "18f", 0.0078, 0.37, 0.9237]], "relaxed_in": "r²SCAN", "starting_structure": "a calculated one from the Materials Project"}, "ground_state": {"method": "r²SCAN", "program": "dft", "energy_above_hull_meV_per_atom": 0, "magnetic_order": "none"}, "notes_on_the_results": {"notes": ["ε∞ is 17.60 and ε₀ is 36.5, and 1/ε∞ − 1/ε₀, as a mean over directions, is 0.0278. The longitudinal polar modes that screen most lie between 36 and 81 meV.", "Electrons, at a point near k = (0.54, 0.01, 0.01): the conductivity mass is 2.3, and α uses ⟨√m⟩² = 2.2. Summed over the polar modes, α is 0.66, and with a mean phonon of 53 meV the length √(ħ/2mω) is 5.7 Å. That is only a few atomic spacings, so the model's values are rough. The polaron is bound by 35.0 meV, and its mass is 2.7. With the band's anisotropy, the coupling adds to the polaron's mass, to first order, as α = 0.77 would in a round band. By direction and band, the masses run from about 1.2 to 12 or more, so one mass stands for them only roughly.", "Holes, at a point near k = (0.03, 0, 0.48): the conductivity mass is 4.0, and α uses ⟨√m⟩² = 4.0, over 2 bands. Summed over the polar modes, α is 0.90, and with a mean phonon of 53 meV the length √(ħ/2mω) is 4.2 Å. The polaron is bound by 48.2 meV, and its mass is 4.8. By direction and band, the masses run from about 1.3 to 8.2 or more, so one mass stands for them only roughly. So heavy a carrier, with so short a length, may really be a small polaron, which this model doesn't describe. None of these numbers for the holes counts as a value, since in r²SCAN another valley at a point near k = (0.41, −0.04, 1.37), or a flat stretch of the band, lies within 0.05 eV of their edge, and the model leaves that out.", "Each band within 0.12 eV of an edge is calculated out to 0.4 Å⁻¹ from it, and interpolated smoothly between the calculated directions. The conductivity mass is from the carriers' mean squared speed in those bands, by Boltzmann's weights. Their kT is set to two fifths of the phonons' energy, so that a parabolic band's current would be carried at that energy.", "For the coupling and the range of masses, a band is taken as a parabola in each direction, which understates α and the polaron's mass where it flattens further out. Where it doesn't reach the phonons' energy, the parabola is fitted where it comes nearest to that, and is rough. In the coupling, a split-off band counts by its Boltzmann factor at 300 K, or is left out if it's over 0.04 eV away and flat in some direction. A polaron's mass is the conductivity mass times the factor that Feynman's whole solution gives for the ellipsoid that best fits its band.", "With so narrow a calculated gap, ε∞ and a light band's mass can be far off, and the polarons' values with them."]}, "run_times": {"this_property": ["r²SCAN DFPT Γ-point phonons, permittivity and Born charges with their ground state (10 atoms, 432 k-points, 576-point k-mesh for the field's response in a reduced basis): 12 min on 16 vCPUs (Intel Xeon).", "r²SCAN single point with band energies, 2 runs (10 atoms, 245 k-points, bands at 393 k-points): 13 to 16 s each on 16 vCPUs.", "r²SCAN single point with band energies, 7 runs (10 atoms, 245 k-points): from 6 s (bands at 1 k-point) to 27 s (bands at 393 k-points) on 4 vCPUs (Intel Xeon), summing to 69 s.", "Together these used 3.5 vCPU-hours."]}}